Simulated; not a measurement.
{"formula": "C8H12Br2Se", "space_group": "C2/c", "property": "spin–orbit splittings at the band edges", "method": {"name": "r²SCAN with spin–orbit coupling", "program": "dft", "known_error": "In our tests on 11 semiconductors with no atom heavier than tellurium, r²SCAN's split-off energies were typically 5% under the measured ones (in Carrier and Wei, arXiv:cond-mat/0403409), while its gaps are usually too narrow, and its spin splittings have had only one test against measurement (Sakano et al., arXiv:1205.3005)."}, "notes": ["The bands, and so the gap, were made self-consistent with spin–orbit coupling, with no atom moved.", "The crystal has an inversion, which with time reversal keeps every level twofold, so no band's spins are split.", "Coordinates of k are in the reciprocal axes of the conventional cell.", "The remaining notes are on the crystal's structure and ground state.", "In a crystal of molecules, the gap in r²SCAN+rVV10 was typically 35 to 45% narrower than by G₀W₀ in our tests."], "values": {"r²SCAN_gap_without_the_coupling_eV": 2.73, "r²SCAN_gap_with_the_coupling_eV": 2.73, "valence_top_at": "zone-boundary point k = (1, 0, 0)", "conduction_bottom_at": "near k = (0.99, 0, −0.23)", "valence_spin_splitting_meV": 0, "valence_spin_splitting_coefficient_α_eV_Å": 0, "conduction_spin_splitting_meV": 0, "conduction_spin_splitting_coefficient_α_eV_Å": 0}, "structure": {"cell": {"a": 12.643, "b": 10.085, "c": 7.565, "beta": 96.05}, "sites": [["C", "8f", 0.0218, 0.2236, 0.0132], ["C", "8f", 0.075, 0.1507, 0.4265], ["C", "8f", 0.0887, 0.3043, 0.1532], ["C", "8f", 0.1427, 0.2347, 0.3152], ["H", "8f", 0.0054, 0.2917, 0.5943], ["H", "8f", 0.05, 0.0611, 0.3531], ["H", "8f", 0.0734, 0.1508, 0.9573], ["H", "8f", 0.125, 0.1172, 0.5448], ["H", "8f", 0.1478, 0.3607, 0.0897], ["H", "8f", 0.1897, 0.3068, 0.3969], ["Se", "4e", 0, 0.4425, 0.25], ["Br", "8f", 0.2427, 0.3854, 0.7649]], "relaxed_in": "r²SCAN+rVV10", "starting_structure": "a measured one from the Crystallography Open Database"}, "ground_state": {"method": "r²SCAN+rVV10", "program": "dft", "energy_above_hull_meV_per_atom": 82, "magnetic_order": "none"}, "notes_on_the_results": {"notes": ["Without the coupling, neither edge is a threefold level that lies clear of the other bands, so no split-off energy is given."]}, "run_times": {"this_property": ["r²SCAN single point, 2 runs (46 atoms): 7 s (24 k-points) and 13 s (80 k-points) on 16 vCPUs (AMD EPYC).", "r²SCAN single point with band energies, 2 runs (46 atoms, 24 k-points): 8 s (bands at 16 k-points) and 13 s (bands at 67 k-points) on 16 vCPUs (AMD EPYC).", "r²SCAN+SOC single point with band energies (46 atoms, 24 k-points, with a search for the band edges over many further k-points): 25 s on 16 vCPUs (AMD EPYC).", "Together these used 18 vCPU-minutes."]}}